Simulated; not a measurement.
{"formula": "ZrTiSi", "space_group": "I4/mmm", "property": "magnetic moments under pressure", "method": {"name": "r²SCAN, from cells of slightly less and more volume with the shape and atoms relaxed, at 0 K", "program": "dft", "known_error": "In our tests of r²SCAN on three strongly magnetic metals, the net moment's fall with pressure was within 12% of the measured one in two of them, but three times too small in YFe₂, and in 29 crystals whose d ln m/d ln V was 1 or more, another meta-GGA found no magnetic order in half, and typically differed by a factor of two in the rest."}, "notes": ["The remaining notes are on the crystal's structure and ground state.", "r²SCAN can give a metal moments that are too large, or that the real one lacks, and can choose the wrong order."], "structure": {"cell": {"a": 3.803, "c": 14.694}, "sites": [["Zr", "4e", 0, 0, 0.1783], ["Ti", "4c", 0, 0.5, 0], ["Si", "4e", 0, 0, 0.3697]], "relaxed_in": "r²SCAN", "starting_structure": "a calculated one from the Alexandria database"}, "values": {"log_moment_slope_with_log_volume": 1.29, "hydrostatic_bulk_modulus_GPa": 133}, "ground_state": {"method": "r²SCAN", "program": "dft", "energy_above_hull_meV_per_atom": 14, "magnetic_order": "antiferromagnetic"}, "notes_on_the_results": {"notes": ["With 2% less and more volume (steps of 0.02 in ln V), and the shape and atoms relaxed, in the same magnetic order, the pressure changes by +2.75 and −2.56 GPa, which is a bulk modulus of 133 GPa. Each 1% of volume changes a by 0.36% and c by 0.28%.", "The integral of the spin density's size, which is 0.32 μB per atom, changes by −2.57% when squeezed and by +2.59% when stretched, so d ln m/d ln V is 1.29.", "The remaining notes are on the crystal's structure and ground state.", "The crystal lies 14 meV per atom above another structure of this formula, one from OQMD in space group P-62m."]}, "run_times": {"this_property": ["r²SCAN relaxation in a fixed cell, 5 runs (12 atoms, 400 k-points, spin-polarised): from 8 s (1 step) to 24 s (3 steps) on 16 vCPUs, summing to 89 s."]}}